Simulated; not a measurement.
{"formula": "La6SnP4", "space_group": "Cmcm", "property": "surface energy and work function", "of": {"face": "(0 1 0)", "termination": "Sn (out of LaSn), with 2 La at 1.56 Å, La (out of LaSn) at 2.42 Å and 2 P at 2.80 Å beneath it as cut"}, "method": {"name": "r²SCAN+rVV10 on a slab", "program": "dft", "known_error": "In our r²SCAN tests on four faces of Fe and Ni, work functions were 0.25 to 1.0 eV too low, and Fe's mean surface energy matched measurement; other magnets' are untested."}, "notes": ["The slab was started in the crystal's magnetic order, and no other was tried at the face.", "The surface stress is rough: in our test on one face of a metal, it went from 0.8 to 1.9 N/m with the mesh and the thickness.", "The cut isn't flat, but goes round some atoms.", "The cut breaks 8.5 La–P (3.01 Å) and 8.5 La–Sn (3.38 Å) bonds per nm², for the two new faces together.", "The slab is bare and stoichiometric. A learned potential (PET-OMat) chose its cut and starting positions, from which r²SCAN+rVV10 relaxed it. A reconstruction may have been missed, and no other thickness was tried.", "The values leave out spin–orbit coupling.", "The remaining notes are on the crystal's structure and ground state.", "r²SCAN+rVV10 can give a metal moments that are too large, or that the real one lacks, and can choose the wrong order."], "caution": "The crystal's structure or ground state is in some doubt; see the notes after the results.", "structure": {"cell": {"a": 4.307, "b": 14.048, "c": 21.86}, "sites": [["La", "4a", 0, 0, 0], ["La", "4c", 0, 0.1648, 0.25], ["La", "8f", 0, 0.2737, 0.5818], ["La", "8f", 0, 0.4572, 0.1595], ["Sn", "4c", 0, 0.8371, 0.25], ["P", "8f", 0, 0.0908, 0.1245], ["P", "8f", 0, 0.3621, 0.0416]], "relaxed_in": "r²SCAN+rVV10", "starting_structure": "a calculated one from the Alexandria database", "slab": {"atoms": 44, "thickness_A": 14.0, "surface_cell": {"a": 4.31, "b": 21.86, "gamma": 90.0}}}, "values": {"surface_energy_J_per_m2": 1.44, "work_function_eV": 3.18, "tensile_surface_stress_averaged_over_directions_N_per_m": 0.0, "outer_atoms_move_out_from_slab_middle_A": {"Sn": -0.41}}, "ground_state": {"method": "r²SCAN+rVV10", "program": "dft", "energy_above_hull_meV_per_atom": 2, "magnetic_order": "ferromagnetic", "kind_of_order_is_decided_in_this_method": false}, "notes_on_the_results": {"notes": ["Another cut of this face gives 1.43 J/m².", "The remaining notes are on the crystal's structure and ground state.", "The magnetic order is undecided, since a rougher run with opposed spins, which are slight within the atomic spheres, ended near or below parallel spins and wasn't followed up."]}, "run_times": {"this_property": ["The learned potential PET-OMat, first guess at the structure, which DFT may not use (22 atoms): 12 s on 4 vCPUs (AMD EPYC).", "The learned potential PET-OMat, screening and relaxations of candidate slabs, 5 runs: from 9 s (at most 96 atoms) to 4.4 min (at most 96 atoms, 13 faces) on 16 vCPUs, summing to 7.7 min.", "r²SCAN+rVV10 relaxation in a fixed cell, 4 runs (spin-polarised, cell with vacuum): from 3.0 min (22 atoms, 45 k-points, 5 steps) to 16 min (44 atoms, 18 k-points, 8 steps) on 16 vCPUs (AMD EPYC), summing to 28 min.", "r²SCAN+rVV10 relaxation in a fixed cell (110 atoms, 6 k-points, spin-polarised, cell with vacuum, 6 steps): 4.2 min on 32 vCPUs (AMD EPYC).", "r²SCAN+rVV10 single point, 9 runs (spin-polarised): from 96 s (22 atoms, 312 k-points) to 7.4 min (22 atoms, 372 k-points) on 16 vCPUs, summing to 44 min.", "Together these used 24 vCPU-hours.", "These runs were for 5 cuts of its faces together."]}}